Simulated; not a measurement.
{"formula": "Pb2SiO4", "space_group": "P-1", "property": "band gap", "method": {"name": "HSE06, without phonons or spin–orbit coupling, but for the values that name the coupling", "program": "dft", "known_error": "In our tests on 150 semiconductors to which it gave 1 to 4 eV, HSE06 missed the measured gap by 0.3 eV on average, and was up to about 1 eV too narrow in ionic ones."}, "notes": ["The change that spin–orbit coupling makes to the gap is from HSE06 made self-consistent with it.", "In our tests on 16 gaps under 4 eV, HSE06 with the coupling was 0.2 eV narrower than measured on average, and it can be 1 eV narrower in an ionic crystal.", "Coordinates of k are in the reciprocal axes of the conventional cell."], "values": {"band_gap_eV": 3.63, "gap_type": "direct", "valence_top_at": "zone-boundary point k = (0.5, 0.5, 0.5)", "conduction_bottom_at": "zone-boundary point k = (0.5, 0.5, 0.5)", "least_direct_gap_eV": 3.63, "band_gap_with_spin_orbit_eV": 3.51, "least_direct_gap_with_spin_orbit_eV": 3.51}, "structure": {"cell": {"a": 7.189, "b": 7.227, "c": 9.975, "alpha": 88.61, "beta": 77.73, "gamma": 63.57}, "sites": [["Pb", "2i", 0.1536, 0.2644, 0.1899], ["Pb", "2i", 0.2352, 0.0058, 0.5365], ["Pb", "2i", 0.2572, 0.4954, 0.4831], ["Pb", "2i", 0.3166, 0.2055, 0.8144], ["Si", "2i", 0.2237, 0.7414, 0.1566], ["Si", "2i", 0.3479, 0.6879, 0.8356], ["O", "2i", 0.0145, 0.7272, 0.2443], ["O", "2i", 0.0999, 0.3121, 0.4149], ["O", "2i", 0.2114, 0.773, 0.9943], ["O", "2i", 0.2122, 0.6222, 0.7526], ["O", "2i", 0.2636, 0.9198, 0.2225], ["O", "2i", 0.3992, 0.1911, 0.5872], ["O", "2i", 0.4152, 0.8559, 0.7582], ["O", "2i", 0.432, 0.5187, 0.1575]], "relaxed_in": "r²SCAN", "starting_structure": "a calculated one from the Materials Cloud three-dimensional crystals database, as copied in the data set Massive Atomic Diversity"}, "ground_state": {"method": "r²SCAN", "program": "dft", "energy_above_hull_meV_per_atom": 0, "band_gap_eV": 3.02, "band_gap_with_spin_orbit_eV": 2.89, "magnetic_order": "none"}, "run_times": {"this_property": ["HSE06 single point with band energies, 2 runs (28 atoms): 36 s (12 k-points, bands at 1 k-point) and 52 s (18 k-points, bands at 7 k-points) on 16 vCPUs (AMD EPYC).", "HSE06+SOC single point with band energies (28 atoms, 12 k-points, bands at 1 k-point): 2.0 min on 32 vCPUs (AMD EPYC).", "Together these used 89 vCPU-minutes."]}}